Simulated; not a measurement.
{"material": "amorphous Si₀.₉Zr₀.₁O₁.₂₂N₀.₅₂ on GaN", "family": "amorphous insulators on GaN and silicon carbide", "design": {"channel": "GaN", "host": "Si", "guest": "Zr", "share": 0.1, "nitrogen": 0.3}, "what": "one periodic stack of amorphous Si₀.₉Zr₀.₁O₁.₂₂N₀.₅₂ and GaN(0001), with two interfaces", "formula": "Ga120Zr5H18N146O62Si41", "method": "Quenched from the melt with the learned potential PET-MAD, and partly relaxed in r²SCAN with the channel's inner planes held. The barriers use this stack's line-up, HSE06 edges for the channel, and dielectric-dependent PBE0 edges for the vibrating glass. The channel is two mirrored halves, whose backs are capped with hydrogen and face each other across a gap.", "check_against_measurements": {"summary": "Barriers for holes were compared with 18 photoemission values from three groups, mostly of simple oxides on GaN. A change of insulator within one group's values was 0.63 eV off, against 1.03 eV for predicting no change, but among the metal oxides alone it was hardly better than predicting no change. Barriers for electrons failed the same check (1.6 eV off, no better than no change), and oxynitrides, the interface's own dipole and the other properties are unchecked.", "properties": {"barrier for holes": {"bar": "missed, with an error in a change of 0.63 eV, where 0.5 was allowed and predicting no change gives 1.03", "least_change_taken_as_resolved": "0.65 eV"}}, "failed": {"barrier for electrons": "an error in a change of 1.63 eV, against a bar of 0.50 and 1.60 for predicting no change"}}, "known_limit": "Against 12 measured cases on GaN and SiC, ten of this method's conduction edges were within about 0.8 eV, as often high as low. MgO's was about 3 eV too low, and that of an oxide of Al and Ti 1.5 eV too high. So a change in the barrier for electrons between insulators was no better than predicting none.", "caveats": ["By our own rule, a cell is partly crystallised if its cations' strongest Bragg peak is over half a perfect crystal's. Glassy ones have 0.15 to 0.4 of it, and some lie between.", "The hybrid's gaps of these glasses can miss those of real films by about 2 eV either way. Silica's is 9.9 eV against a measured 8.9 (Afanas'ev and Stesmans, 2000), and MgO's barriers on GaN are 2.3 eV for holes and 0.1 for electrons, against a measured 1.2 and 2.8 (Supardan and colleagues, 2019)."], "against_photoemission": "This very pair wasn't compared. In the check's SiO₂ on GaN, the barrier for holes is within 0.1 eV of the median of 2 series of measurements (whose values span 1.2 eV). Nitrogen moves the valence edge, and this design may miss by another amount.", "quench_ps": 13.8, "partly_crystallised": false, "strongest_bragg_peak_of_the_cations": 0.223, "barriers_ev": {"electrons": null, "holes": null}, "r2scan_gap_at_one_k_point_ev": 0.085, "largest_force_left_ev_angstrom": 0.031, "structure_from_learned_potential": {"lattice_angstrom": [[9.567, 5.524, 0.0], [-9.567, 5.524, 0.0], [0.0, 0.0, 46.637]], "sites_fractional": [["Ga", 0.9985, 0.4921, 0.6025], ["Ga", 0.1712, 0.8276, 0.6074], ["Ga", 0.004, 0.9974, 0.5984], ["Ga", 0.1675, 0.3385, 0.5957], ["Ga", 0.3341, 0.6671, 0.5945], ["Ga", 0.3344, 0.173, 0.6022], ["Ga", 0.5035, 0.5014, 0.6042], ["Ga", 0.6719, 0.8318, 0.5991], ["Ga", 0.4838, 0.9923, 0.601], ["Ga", 0.6581, 0.3203, 0.6034], ["Ga", 0.8291, 0.652, 0.5996], ["Ga", 0.8351, 0.1628, 0.6037], ["N", 0.1646, 0.6636, 0.5886], ["N", 0.3235, 0.0025, 0.588], ["N", 0.1667, 0.1672, 0.5863], ["N", 0.3412, 0.5043, 0.5868], ["N", 0.5027, 0.8336, 0.5878], ["N", 0.5008, 0.3366, 0.5887], ["N", 0.6668, 0.6623, 0.5875], ["N", 0.8382, 0.0011, 0.5877], ["N", 0.6628, 0.1537, 0.5889], ["N", 0.83, 0.4837, 0.5874], ["N", 0.0011, 0.8267, 0.5898], ["N", 0.9942, 0.3278, 0.5869], ["Ga", 0.1642, 0.6669, 0.5457], ["Ga", 0.3311, 0.0004, 0.5463], ["Ga", 0.1676, 0.166, 0.5449], ["Ga", 0.336, 0.5003, 0.5445], ["Ga", 0.5019, 0.8354, 0.545], ["Ga", 0.5006, 0.334, 0.5466], ["Ga", 0.6662, 0.665, 0.5457], ["Ga", 0.8345, 0.0017, 0.5456], ["Ga", 0.6667, 0.1655, 0.5467], ["Ga", 0.8324, 0.4964, 0.5459], ["Ga", 0.0009, 0.832, 0.5466], ["Ga", 0.9973, 0.3324, 0.5454], ["N", 0.0, 0.5, 0.5322], ["N", 0.1667, 0.8333, 0.5322], ["N", 0.0, 0.0, 0.5322], ["N", 0.1667, 0.3333, 0.5322], ["N", 0.3333, 0.6667, 0.5322], ["N", 0.3333, 0.1667, 0.5322], ["N", 0.5, 0.5, 0.5322], ["N", 0.6667, 0.8333, 0.5322], ["N", 0.5, 0.0, 0.5322], ["N", 0.6667, 0.3333, 0.5322], ["N", 0.8333, 0.6667, 0.5322], ["N", 0.8333, 0.1667, 0.5322], ["Ga", 0.0, 0.5, 0.4902], ["Ga", 0.1667, 0.8333, 0.4902], ["Ga", 0.0, 0.0, 0.4902], ["Ga", 0.1667, 0.3333, 0.4902], ["Ga", 0.3333, 0.6667, 0.4902], ["Ga", 0.3333, 0.1667, 0.4902], ["Ga", 0.5, 0.5, 0.4902], ["Ga", 0.6667, 0.8333, 0.4902], ["Ga", 0.5, 0.0, 0.4902], ["Ga", 0.6667, 0.3333, 0.4902], ["Ga", 0.8333, 0.6667, 0.4902], ["Ga", 0.8333, 0.1667, 0.4902], ["N", 0.1667, 0.6667, 0.4765], ["N", 0.3333, 1.0, 0.4765], ["N", 0.1667, 0.1667, 0.4765], ["N", 0.3333, 0.5, 0.4765], ["N", 0.5, 0.8333, 0.4765], ["N", 0.5, 0.3333, 0.4765], ["N", 0.6667, 0.6667, 0.4765], ["N", 0.8333, 1.0, 0.4765], ["N", 0.6667, 0.1667, 0.4765], ["N", 0.8333, 0.5, 0.4765], ["N", 0.0, 0.8333, 0.4765], ["N", 1.0, 0.3333, 0.4765], ["Ga", 0.1667, 0.6667, 0.4345], ["Ga", 0.3333, 1.0, 0.4345], ["Ga", 0.1667, 0.1667, 0.4345], ["Ga", 0.3333, 0.5, 0.4345], ["Ga", 0.5, 0.8333, 0.4345], ["Ga", 0.5, 0.3333, 0.4345], ["Ga", 0.6667, 0.6667, 0.4345], ["Ga", 0.8333, 1.0, 0.4345], ["Ga", 0.6667, 0.1667, 0.4345], ["Ga", 0.8333, 0.5, 0.4345], ["Ga", 0.0, 0.8333, 0.4345], ["Ga", 1.0, 0.3333, 0.4345], ["N", 0.0, 0.5, 0.4208], ["N", 0.1667, 0.8333, 0.4208], ["N", 0.0, 0.0, 0.4208], ["N", 0.1667, 0.3333, 0.4208], ["N", 0.3333, 0.6667, 0.4208], ["N", 0.3333, 0.1667, 0.4208], ["N", 0.5, 0.5, 0.4208], ["N", 0.6667, 0.8333, 0.4208], ["N", 0.5, 0.0, 0.4208], ["N", 0.6667, 0.3333, 0.4208], ["N", 0.8333, 0.6667, 0.4208], ["N", 0.8333, 0.1667, 0.4208], ["Ga", 0.0, 0.5, 0.3789], ["Ga", 0.1667, 0.8333, 0.3789], ["Ga", 0.0, 0.0, 0.3789], ["Ga", 0.1667, 0.3333, 0.3789], ["Ga", 0.3333, 0.6667, 0.3789], ["Ga", 0.3333, 0.1667, 0.3789], ["Ga", 0.5, 0.5, 0.3789], ["Ga", 0.6667, 0.8333, 0.3789], ["Ga", 0.5, 0.0, 0.3789], ["Ga", 0.6667, 0.3333, 0.3789], ["Ga", 0.8333, 0.6667, 0.3789], ["Ga", 0.8333, 0.1667, 0.3789], ["N", 0.1667, 0.6667, 0.3651], ["N", 0.3333, 1.0, 0.3651], ["N", 0.1667, 0.1667, 0.3651], ["N", 0.3333, 0.5, 0.3651], ["N", 0.5, 0.8333, 0.3651], ["N", 0.5, 0.3333, 0.3651], ["N", 0.6667, 0.6667, 0.3651], ["N", 0.8333, 1.0, 0.3651], ["N", 0.6667, 0.1667, 0.3651], ["N", 0.8333, 0.5, 0.3651], ["N", 0.0, 0.8333, 0.3651], ["N", 1.0, 0.3333, 0.3651], ["H", 0.3333, 1.0, 0.3433], ["H", 0.1667, 0.1667, 0.3433], ["H", 0.3333, 0.5, 0.3433], ["H", 0.5, 0.8333, 0.3433], ["H", 0.6667, 0.6667, 0.3433], ["H", 0.6667, 0.1667, 0.3433], ["H", 0.8333, 0.5, 0.3433], ["H", 0.0, 0.8333, 0.3433], ["H", 1.0, 0.3333, 0.3433], ["Ga", 0.0018, 0.5017, 0.0032], ["Ga", 0.1769, 0.8308, 0.0028], ["Ga", 0.9969, 0.9961, 0.9993], ["Ga", 0.1667, 0.3292, 0.0072], ["Ga", 0.3372, 0.6611, 0.0017], ["Ga", 0.3286, 0.1646, 0.9984], ["Ga", 0.5003, 0.4935, 0.9984], ["Ga", 0.6658, 0.838, 0.0065], ["Ga", 0.5046, 0.0053, 0.004], ["Ga", 0.671, 0.3354, 0.9967], ["Ga", 0.831, 0.6665, 0.0037], ["Ga", 0.8337, 0.1701, 0.996], ["N", 0.1705, 0.6618, 0.0154], ["N", 0.3353, 0.0035, 0.0143], ["N", 0.1609, 0.1601, 0.0147], ["N", 0.3364, 0.4933, 0.0147], ["N", 0.4958, 0.8331, 0.0155], ["N", 0.5017, 0.3276, 0.0127], ["N", 0.6616, 0.6643, 0.0149], ["N", 0.838, 0.0087, 0.0143], ["N", 0.6733, 0.1733, 0.0131], ["N", 0.8336, 0.5002, 0.0141], ["N", 0.0048, 0.831, 0.0135], ["N", 0.9993, 0.3319, 0.0129], ["Ga", 0.1673, 0.6662, 0.057], ["Ga", 0.3337, 0.0015, 0.0564], ["Ga", 0.1663, 0.164, 0.0567], ["Ga", 0.3356, 0.5002, 0.0569], ["Ga", 0.4987, 0.8332, 0.0573], ["Ga", 0.5006, 0.3321, 0.0548], ["Ga", 0.665, 0.6649, 0.0568], ["Ga", 0.836, 0.0035, 0.0561], ["Ga", 0.6689, 0.1692, 0.0555], ["Ga", 0.832, 0.499, 0.0563], ["Ga", 0.0008, 0.8336, 0.0561], ["Ga", 0.9981, 0.332, 0.0564], ["N", 0.0, 0.5, 0.0694], ["N", 0.1667, 0.8333, 0.0694], ["N", 0.0, 0.0, 0.0694], ["N", 0.1667, 0.3333, 0.0694], ["N", 0.3333, 0.6667, 0.0694], ["N", 0.3333, 0.1667, 0.0694], ["N", 0.5, 0.5, 0.0694], ["N", 0.6667, 0.8333, 0.0694], ["N", 0.5, 0.0, 0.0694], ["N", 0.6667, 0.3333, 0.0694], ["N", 0.8333, 0.6667, 0.0694], ["N", 0.8333, 0.1667, 0.0694], ["Ga", 0.0, 0.5, 0.1114], ["Ga", 0.1667, 0.8333, 0.1114], ["Ga", 0.0, 0.0, 0.1114], ["Ga", 0.1667, 0.3333, 0.1114], ["Ga", 0.3333, 0.6667, 0.1114], ["Ga", 0.3333, 0.1667, 0.1114], ["Ga", 0.5, 0.5, 0.1114], ["Ga", 0.6667, 0.8333, 0.1114], ["Ga", 0.5, 0.0, 0.1114], ["Ga", 0.6667, 0.3333, 0.1114], ["Ga", 0.8333, 0.6667, 0.1114], ["Ga", 0.8333, 0.1667, 0.1114], ["N", 0.1667, 0.6667, 0.1251], ["N", 0.3333, 1.0, 0.1251], ["N", 0.1667, 0.1667, 0.1251], ["N", 0.3333, 0.5, 0.1251], ["N", 0.5, 0.8333, 0.1251], ["N", 0.5, 0.3333, 0.1251], ["N", 0.6667, 0.6667, 0.1251], ["N", 0.8333, 1.0, 0.1251], ["N", 0.6667, 0.1667, 0.1251], ["N", 0.8333, 0.5, 0.1251], ["N", 0.0, 0.8333, 0.1251], ["N", 1.0, 0.3333, 0.1251], ["Ga", 0.1667, 0.6667, 0.1671], ["Ga", 0.3333, 1.0, 0.1671], ["Ga", 0.1667, 0.1667, 0.1671], ["Ga", 0.3333, 0.5, 0.1671], ["Ga", 0.5, 0.8333, 0.1671], ["Ga", 0.5, 0.3333, 0.1671], ["Ga", 0.6667, 0.6667, 0.1671], ["Ga", 0.8333, 1.0, 0.1671], ["Ga", 0.6667, 0.1667, 0.1671], ["Ga", 0.8333, 0.5, 0.1671], ["Ga", 0.0, 0.8333, 0.1671], ["Ga", 1.0, 0.3333, 0.1671], ["N", 0.0, 0.5, 0.1808], ["N", 0.1667, 0.8333, 0.1808], ["N", 0.0, 0.0, 0.1808], ["N", 0.1667, 0.3333, 0.1808], ["N", 0.3333, 0.6667, 0.1808], ["N", 0.3333, 0.1667, 0.1808], ["N", 0.5, 0.5, 0.1808], ["N", 0.6667, 0.8333, 0.1808], ["N", 0.5, 0.0, 0.1808], ["N", 0.6667, 0.3333, 0.1808], ["N", 0.8333, 0.6667, 0.1808], ["N", 0.8333, 0.1667, 0.1808], ["Ga", 0.0, 0.5, 0.2228], ["Ga", 0.1667, 0.8333, 0.2228], ["Ga", 0.0, 0.0, 0.2228], ["Ga", 0.1667, 0.3333, 0.2228], ["Ga", 0.3333, 0.6667, 0.2228], ["Ga", 0.3333, 0.1667, 0.2228], ["Ga", 0.5, 0.5, 0.2228], ["Ga", 0.6667, 0.8333, 0.2228], ["Ga", 0.5, 0.0, 0.2228], ["Ga", 0.6667, 0.3333, 0.2228], ["Ga", 0.8333, 0.6667, 0.2228], ["Ga", 0.8333, 0.1667, 0.2228], ["N", 0.1667, 0.6667, 0.2365], ["N", 0.3333, 1.0, 0.2365], ["N", 0.1667, 0.1667, 0.2365], ["N", 0.3333, 0.5, 0.2365], ["N", 0.5, 0.8333, 0.2365], ["N", 0.5, 0.3333, 0.2365], ["N", 0.6667, 0.6667, 0.2365], ["N", 0.8333, 1.0, 0.2365], ["N", 0.6667, 0.1667, 0.2365], ["N", 0.8333, 0.5, 0.2365], ["N", 0.0, 0.8333, 0.2365], ["N", 1.0, 0.3333, 0.2365], ["H", 0.3333, 1.0, 0.2584], ["H", 0.1667, 0.1667, 0.2584], ["H", 0.3333, 0.5, 0.2584], ["H", 0.5, 0.8333, 0.2584], ["H", 0.6667, 0.6667, 0.2584], ["H", 0.6667, 0.1667, 0.2584], ["H", 0.8333, 0.5, 0.2584], ["H", 0.0, 0.8333, 0.2584], ["H", 1.0, 0.3333, 0.2584], ["N", 0.7467, 0.9842, 0.7751], ["N", 0.2735, 0.1562, 0.9598], ["N", 0.0584, 0.7835, 0.8322], ["N", 0.2226, 0.8122, 0.9627], ["O", 0.4168, 0.2092, 0.6897], ["N", 0.8979, 0.8004, 0.6689], ["O", 0.0469, 0.3022, 0.8624], ["Si", 0.7531, 0.8186, 0.6665], ["Si", 0.4988, 0.6191, 0.8509], ["N", 0.3119, 0.0807, 0.7407], ["Si", 0.3639, 0.3117, 0.9413], ["O", 0.5188, 0.0067, 0.9634], ["Si", 0.6707, 0.5021, 0.945], ["O", 0.6292, 0.3344, 0.8283], ["N", 0.6232, 0.707, 0.6884], ["N", 0.8226, 0.164, 0.6464], ["Si", 0.9925, 0.1583, 0.8423], ["O", 0.5352, 0.816, 0.7356], ["O", 0.8756, 0.8764, 0.8258], ["Si", 0.4623, 0.0871, 0.7574], ["Si", 0.3352, 0.6274, 0.8018], ["Si", 0.7013, 0.6065, 0.7613], ["Si", 0.9097, 0.1564, 0.6755], ["Si", 0.7427, 0.2329, 0.7181], ["O", 0.5588, 0.9688, 0.6636], ["O", 0.6111, 0.1429, 0.7399], ["O", 0.6682, 0.0637, 0.8954], ["Zr", 0.11, 0.5588, 0.677], ["N", 0.0935, 0.8813, 0.805], ["O", 0.7881, 0.6023, 0.7341], ["O", 0.8077, 0.3938, 0.7278], ["O", 0.0324, 0.4808, 0.6414], ["N", 0.9454, 0.5912, 0.6884], ["O", 0.0533, 0.0476, 0.6407], ["Si", 0.6517, 0.4829, 0.8178], ["Si", 0.9596, 0.3816, 0.8707], ["Si", 0.3553, 0.1194, 0.9013], ["Si", 0.7707, 0.8674, 0.8496], ["Si", 0.6123, 0.1985, 0.8118], ["O", 0.5575, 0.5208, 0.8385], ["O", 0.188, 0.0626, 0.9006], ["O", 0.7743, 0.6638, 0.9624], ["Zr", 0.3171, 0.4629, 0.7354], ["N", 0.572, 0.064, 0.8369], ["N", 0.8254, 0.0401, 0.8563], ["Si", 0.795, 0.5099, 0.7079], ["Si", 0.6698, 0.677, 0.8972], ["O", 0.2708, 0.3811, 0.9306], ["Si", 0.8485, 0.1598, 0.7852], ["N", 0.7274, 0.3908, 0.9553], ["N", 0.5076, 0.4565, 0.9579], ["O", 0.3112, 0.2085, 0.6412], ["O", 0.5664, 0.61, 0.7445], ["Si", 0.3818, 0.9014, 0.944], ["Si", 0.1774, 0.2224, 0.6481], ["Si", 0.8472, 0.9043, 0.7628], ["O", 0.1418, 0.0157, 0.6939], ["N", 0.9612, 0.9404, 0.9594], ["O", 0.6881, 0.8647, 0.967], ["O", 0.1109, 0.112, 0.8408], ["Zr", 0.1321, 0.9591, 0.937], ["N", 0.8122, 0.753, 0.7797], ["N", 0.4992, 0.6158, 0.8885], ["O", 0.5081, 0.5169, 0.6438], ["Si", 0.7098, 0.1032, 0.8611], ["O", 0.8083, 0.5849, 0.6366], ["Si", 0.626, 0.7494, 0.7228], ["N", 0.8831, 0.2046, 0.709], ["O", 0.3201, 0.0634, 0.8315], ["O", 0.7865, 0.857, 0.7304], ["Si", 0.3874, 0.8751, 0.6656], ["O", 0.1843, 0.6163, 0.9183], ["Si", 0.54, 0.531, 0.6774], ["O", 0.3523, 0.6307, 0.9639], ["O", 0.298, 0.5206, 0.7754], ["Si", 0.9142, 0.7643, 0.8112], ["Si", 0.5705, 0.2869, 0.6739], ["Si", 0.9343, 0.6753, 0.6581], ["O", 0.3529, 0.8864, 0.6321], ["O", 0.0091, 0.5113, 0.9614], ["O", 0.2288, 0.1557, 0.7894], ["O", 0.7545, 0.223, 0.7969], ["O", 0.4385, 0.0914, 0.8776], ["O", 0.9634, 0.1846, 0.8096], ["Si", 0.304, 0.0614, 0.703], ["Si", 0.6614, 0.1381, 0.6562], ["O", 0.3059, 0.83, 0.8532], ["Zr", 0.6723, 0.002, 0.9341], ["O", 0.8673, 0.9867, 0.6807], ["O", 0.4014, 0.4673, 0.6978], ["O", 0.6972, 0.5596, 0.9123], ["N", 0.0262, 0.7148, 0.9205], ["Si", 0.0327, 0.5955, 0.8978], ["N", 0.5867, 0.2281, 0.6398], ["N", 0.643, 0.4559, 0.6869], ["O", 0.2067, 0.6553, 0.8096], ["O", 0.7857, 0.7652, 0.8734], ["O", 0.1324, 0.4478, 0.718], ["O", 0.6046, 0.7849, 0.8435], ["O", 0.014, 0.0037, 0.7585], ["O", 0.6175, 0.4768, 0.7833], ["O", 0.3356, 0.9433, 0.6908], ["Si", 0.8576, 0.3614, 0.9414], ["O", 0.4561, 0.8323, 0.9256], ["O", 0.9462, 0.2682, 0.7605], ["O", 0.3449, 0.0008, 0.9251], ["N", 0.1713, 0.2549, 0.7391], ["O", 0.4993, 0.1751, 0.7869], ["O", 0.3103, 0.7112, 0.675], ["O", 0.3562, 0.5739, 0.8336], ["Si", 0.1809, 0.0509, 0.817], ["O", 0.4492, 0.9412, 0.7688], ["Si", 0.0121, 0.9685, 0.6727], ["Si", 0.4015, 0.9989, 0.8485], ["Si", 0.0308, 0.2835, 0.731], ["Zr", 0.3562, 0.5861, 0.924], ["O", 0.8121, 0.5997, 0.8217], ["N", 0.0568, 0.5665, 0.8632], ["Si", 0.1105, 0.6646, 0.9443], ["Si", 0.7968, 0.8202, 0.9523], ["O", 0.8048, 0.2739, 0.8588], ["O", 0.6962, 0.8385, 0.6375], ["O", 0.4864, 0.7611, 0.7925], ["O", 0.1805, 0.3538, 0.6345], ["O", 0.7245, 0.8098, 0.9211], ["N", 0.8212, 0.1969, 0.9538], ["O", 0.4358, 0.2768, 0.9135], ["Si", 0.182, 0.1206, 0.756], ["Si", 0.1564, 0.707, 0.8376], ["N", 0.6666, 0.2179, 0.6872], ["Si", 0.5585, 0.8827, 0.7685], ["O", 0.0918, 0.7528, 0.6449], ["N", 0.9256, 0.4179, 0.9069], ["O", 0.0814, 0.2134, 0.6774]]}, "structure_after_r2scan": {"lattice_angstrom": [[9.567, 5.524, 0.0], [-9.567, 5.524, 0.0], [0.0, 0.0, 46.637]], "sites_fractional": [["Ga", 0.9988, 0.4939, 0.6029], ["Ga", 0.1698, 0.8288, 0.607], ["Ga", 0.0032, 0.9984, 0.5984], ["Ga", 0.1666, 0.3386, 0.5956], ["Ga", 0.3336, 0.6683, 0.5957], ["Ga", 0.3339, 0.1739, 0.6021], ["Ga", 0.5027, 0.5027, 0.6042], ["Ga", 0.671, 0.8325, 0.5989], ["Ga", 0.4829, 0.993, 0.601], ["Ga", 0.6574, 0.3217, 0.6034], ["Ga", 0.8291, 0.6536, 0.5994], ["Ga", 0.8337, 0.164, 0.6035], ["N", 0.1643, 0.6648, 0.5885], ["N", 0.323, 0.0035, 0.5877], ["N", 0.1661, 0.1677, 0.5861], ["N", 0.3403, 0.5053, 0.5869], ["N", 0.5021, 0.8344, 0.5876], ["N", 0.5002, 0.3379, 0.5885], ["N", 0.6662, 0.6631, 0.5873], ["N", 0.8377, 0.0022, 0.5876], ["N", 0.6618, 0.1548, 0.5888], ["N", 0.8299, 0.4846, 0.5874], ["N", 1.0, 0.8282, 0.5892], ["N", 0.9937, 0.3293, 0.587], ["Ga", 0.1643, 0.6668, 0.5459], ["Ga", 0.3309, 0.0006, 0.5462], ["Ga", 0.1675, 0.1661, 0.5449], ["Ga", 0.3361, 0.5009, 0.5448], ["Ga", 0.5014, 0.835, 0.5451], ["Ga", 0.5004, 0.3343, 0.5466], ["Ga", 0.6661, 0.665, 0.5457], ["Ga", 0.8346, 0.0019, 0.5456], ["Ga", 0.6665, 0.1655, 0.5467], ["Ga", 0.8325, 0.4965, 0.546], ["Ga", 0.0008, 0.8323, 0.5465], ["Ga", 0.9971, 0.3327, 0.5455], ["N", 0.0, 0.5, 0.5322], ["N", 0.1667, 0.8333, 0.5322], ["N", 0.0, 0.0, 0.5322], ["N", 0.1667, 0.3333, 0.5322], ["N", 0.3333, 0.6667, 0.5322], ["N", 0.3333, 0.1667, 0.5322], ["N", 0.5, 0.5, 0.5322], ["N", 0.6667, 0.8333, 0.5322], ["N", 0.5, 0.0, 0.5322], ["N", 0.6667, 0.3333, 0.5322], ["N", 0.8333, 0.6667, 0.5322], ["N", 0.8333, 0.1667, 0.5322], ["Ga", 0.0, 0.5, 0.4902], ["Ga", 0.1667, 0.8333, 0.4902], ["Ga", 0.0, 0.0, 0.4902], ["Ga", 0.1667, 0.3333, 0.4902], ["Ga", 0.3333, 0.6667, 0.4902], ["Ga", 0.3333, 0.1667, 0.4902], ["Ga", 0.5, 0.5, 0.4902], ["Ga", 0.6667, 0.8333, 0.4902], ["Ga", 0.5, 0.0, 0.4902], ["Ga", 0.6667, 0.3333, 0.4902], ["Ga", 0.8333, 0.6667, 0.4902], ["Ga", 0.8333, 0.1667, 0.4902], ["N", 0.1667, 0.6667, 0.4765], ["N", 0.3333, 1.0, 0.4765], ["N", 0.1667, 0.1667, 0.4765], ["N", 0.3333, 0.5, 0.4765], ["N", 0.5, 0.8333, 0.4765], ["N", 0.5, 0.3333, 0.4765], ["N", 0.6667, 0.6667, 0.4765], ["N", 0.8333, 1.0, 0.4765], ["N", 0.6667, 0.1667, 0.4765], ["N", 0.8333, 0.5, 0.4765], ["N", 0.0, 0.8333, 0.4765], ["N", 1.0, 0.3333, 0.4765], ["Ga", 0.1667, 0.6667, 0.4345], ["Ga", 0.3333, 1.0, 0.4345], ["Ga", 0.1667, 0.1667, 0.4345], ["Ga", 0.3333, 0.5, 0.4345], ["Ga", 0.5, 0.8333, 0.4345], ["Ga", 0.5, 0.3333, 0.4345], ["Ga", 0.6667, 0.6667, 0.4345], ["Ga", 0.8333, 1.0, 0.4345], ["Ga", 0.6667, 0.1667, 0.4345], ["Ga", 0.8333, 0.5, 0.4345], ["Ga", 0.0, 0.8333, 0.4345], ["Ga", 1.0, 0.3333, 0.4345], ["N", 0.0, 0.5, 0.4208], ["N", 0.1667, 0.8333, 0.4208], ["N", 0.0, 0.0, 0.4208], ["N", 0.1667, 0.3333, 0.4208], ["N", 0.3333, 0.6667, 0.4208], ["N", 0.3333, 0.1667, 0.4208], ["N", 0.5, 0.5, 0.4208], ["N", 0.6667, 0.8333, 0.4208], ["N", 0.5, 0.0, 0.4208], ["N", 0.6667, 0.3333, 0.4208], ["N", 0.8333, 0.6667, 0.4208], ["N", 0.8333, 0.1667, 0.4208], ["Ga", 0.0, 0.5, 0.3789], ["Ga", 0.1667, 0.8333, 0.3789], ["Ga", 0.0, 0.0, 0.3789], ["Ga", 0.1667, 0.3333, 0.3789], ["Ga", 0.3333, 0.6667, 0.3789], ["Ga", 0.3333, 0.1667, 0.3789], ["Ga", 0.5, 0.5, 0.3789], ["Ga", 0.6667, 0.8333, 0.3789], ["Ga", 0.5, 0.0, 0.3789], ["Ga", 0.6667, 0.3333, 0.3789], ["Ga", 0.8333, 0.6667, 0.3789], ["Ga", 0.8333, 0.1667, 0.3789], ["N", 0.1667, 0.6667, 0.3651], ["N", 0.3333, 1.0, 0.3651], ["N", 0.1667, 0.1667, 0.3651], ["N", 0.3333, 0.5, 0.3651], ["N", 0.5, 0.8333, 0.3651], ["N", 0.5, 0.3333, 0.3651], ["N", 0.6667, 0.6667, 0.3651], ["N", 0.8333, 1.0, 0.3651], ["N", 0.6667, 0.1667, 0.3651], ["N", 0.8333, 0.5, 0.3651], ["N", 0.0, 0.8333, 0.3651], ["N", 1.0, 0.3333, 0.3651], ["H", 0.3333, 1.0, 0.3433], ["H", 0.1667, 0.1667, 0.3433], ["H", 0.3333, 0.5, 0.3433], ["H", 0.5, 0.8333, 0.3433], ["H", 0.6667, 0.6667, 0.3433], ["H", 0.6667, 0.1667, 0.3433], ["H", 0.8333, 0.5, 0.3433], ["H", 0.0, 0.8333, 0.3433], ["H", 1.0, 0.3333, 0.3433], ["Ga", 0.0026, 0.5024, 0.003], ["Ga", 0.1777, 0.8335, 0.0026], ["Ga", 0.0, 0.0031, 0.9991], ["Ga", 0.1652, 0.3303, 0.9944], ["Ga", 0.3369, 0.6598, 0.0016], ["Ga", 0.3262, 0.1685, 0.9985], ["Ga", 0.4972, 0.4959, 0.9984], ["Ga", 0.666, 0.8402, 0.0055], ["Ga", 0.5051, 0.0078, 0.0037], ["Ga", 0.6711, 0.3389, 0.9964], ["Ga", 0.8318, 0.6695, 0.0033], ["Ga", 0.8385, 0.1771, 0.9962], ["N", 0.1711, 0.6648, 0.0149], ["N", 0.3364, 0.0059, 0.014], ["N", 0.1622, 0.163, 0.0145], ["N", 0.3364, 0.4956, 0.0144], ["N", 0.4968, 0.8357, 0.015], ["N", 0.5026, 0.331, 0.0123], ["N", 0.6636, 0.6678, 0.0144], ["N", 0.837, 0.0101, 0.0139], ["N", 0.6731, 0.1757, 0.0127], ["N", 0.834, 0.5035, 0.0136], ["N", 0.0052, 0.833, 0.0131], ["N", 0.9986, 0.3355, 0.0133], ["Ga", 0.1673, 0.6659, 0.0566], ["Ga", 0.3336, 0.0024, 0.056], ["Ga", 0.1662, 0.1671, 0.0553], ["Ga", 0.3331, 0.4975, 0.0554], ["Ga", 0.4984, 0.8329, 0.0568], ["Ga", 0.5003, 0.3325, 0.0546], ["Ga", 0.6643, 0.665, 0.0564], ["Ga", 0.8362, 0.0041, 0.0557], ["Ga", 0.6699, 0.17, 0.0551], ["Ga", 0.8326, 0.4992, 0.0559], ["Ga", 0.0011, 0.8346, 0.0557], ["Ga", 0.0005, 0.3321, 0.055], ["N", 0.0, 0.5, 0.0694], ["N", 0.1667, 0.8333, 0.0694], ["N", 0.0, 0.0, 0.0694], ["N", 0.1667, 0.3333, 0.0694], ["N", 0.3333, 0.6667, 0.0694], ["N", 0.3333, 0.1667, 0.0694], ["N", 0.5, 0.5, 0.0694], ["N", 0.6667, 0.8333, 0.0694], ["N", 0.5, 0.0, 0.0694], ["N", 0.6667, 0.3333, 0.0694], ["N", 0.8333, 0.6667, 0.0694], ["N", 0.8333, 0.1667, 0.0694], ["Ga", 0.0, 0.5, 0.1114], ["Ga", 0.1667, 0.8333, 0.1114], ["Ga", 0.0, 0.0, 0.1114], ["Ga", 0.1667, 0.3333, 0.1114], ["Ga", 0.3333, 0.6667, 0.1114], ["Ga", 0.3333, 0.1667, 0.1114], ["Ga", 0.5, 0.5, 0.1114], ["Ga", 0.6667, 0.8333, 0.1114], ["Ga", 0.5, 0.0, 0.1114], ["Ga", 0.6667, 0.3333, 0.1114], ["Ga", 0.8333, 0.6667, 0.1114], ["Ga", 0.8333, 0.1667, 0.1114], ["N", 0.1667, 0.6667, 0.1251], ["N", 0.3333, 1.0, 0.1251], ["N", 0.1667, 0.1667, 0.1251], ["N", 0.3333, 0.5, 0.1251], ["N", 0.5, 0.8333, 0.1251], ["N", 0.5, 0.3333, 0.1251], ["N", 0.6667, 0.6667, 0.1251], ["N", 0.8333, 1.0, 0.1251], ["N", 0.6667, 0.1667, 0.1251], ["N", 0.8333, 0.5, 0.1251], ["N", 0.0, 0.8333, 0.1251], ["N", 1.0, 0.3333, 0.1251], ["Ga", 0.1667, 0.6667, 0.1671], ["Ga", 0.3333, 1.0, 0.1671], ["Ga", 0.1667, 0.1667, 0.1671], ["Ga", 0.3333, 0.5, 0.1671], ["Ga", 0.5, 0.8333, 0.1671], ["Ga", 0.5, 0.3333, 0.1671], ["Ga", 0.6667, 0.6667, 0.1671], ["Ga", 0.8333, 1.0, 0.1671], ["Ga", 0.6667, 0.1667, 0.1671], ["Ga", 0.8333, 0.5, 0.1671], ["Ga", 0.0, 0.8333, 0.1671], ["Ga", 1.0, 0.3333, 0.1671], ["N", 0.0, 0.5, 0.1808], ["N", 0.1667, 0.8333, 0.1808], ["N", 0.0, 0.0, 0.1808], ["N", 0.1667, 0.3333, 0.1808], ["N", 0.3333, 0.6667, 0.1808], ["N", 0.3333, 0.1667, 0.1808], ["N", 0.5, 0.5, 0.1808], ["N", 0.6667, 0.8333, 0.1808], ["N", 0.5, 0.0, 0.1808], ["N", 0.6667, 0.3333, 0.1808], ["N", 0.8333, 0.6667, 0.1808], ["N", 0.8333, 0.1667, 0.1808], ["Ga", 0.0, 0.5, 0.2228], ["Ga", 0.1667, 0.8333, 0.2228], ["Ga", 0.0, 0.0, 0.2228], ["Ga", 0.1667, 0.3333, 0.2228], ["Ga", 0.3333, 0.6667, 0.2228], ["Ga", 0.3333, 0.1667, 0.2228], ["Ga", 0.5, 0.5, 0.2228], ["Ga", 0.6667, 0.8333, 0.2228], ["Ga", 0.5, 0.0, 0.2228], ["Ga", 0.6667, 0.3333, 0.2228], ["Ga", 0.8333, 0.6667, 0.2228], ["Ga", 0.8333, 0.1667, 0.2228], ["N", 0.1667, 0.6667, 0.2365], ["N", 0.3333, 1.0, 0.2365], ["N", 0.1667, 0.1667, 0.2365], ["N", 0.3333, 0.5, 0.2365], ["N", 0.5, 0.8333, 0.2365], ["N", 0.5, 0.3333, 0.2365], ["N", 0.6667, 0.6667, 0.2365], ["N", 0.8333, 1.0, 0.2365], ["N", 0.6667, 0.1667, 0.2365], ["N", 0.8333, 0.5, 0.2365], ["N", 0.0, 0.8333, 0.2365], ["N", 1.0, 0.3333, 0.2365], ["H", 0.3333, 1.0, 0.2584], ["H", 0.1667, 0.1667, 0.2584], ["H", 0.3333, 0.5, 0.2584], ["H", 0.5, 0.8333, 0.2584], ["H", 0.6667, 0.6667, 0.2584], ["H", 0.6667, 0.1667, 0.2584], ["H", 0.8333, 0.5, 0.2584], ["H", 0.0, 0.8333, 0.2584], ["H", 1.0, 0.3333, 0.2584], ["N", 0.7411, 0.9911, 0.7738], ["N", 0.2785, 0.1606, 0.9588], ["N", 0.0553, 0.7919, 0.8296], ["N", 0.2232, 0.8202, 0.9615], ["O", 0.4138, 0.2115, 0.6891], ["N", 0.8931, 0.8036, 0.6685], ["O", 0.0424, 0.3103, 0.8611], ["Si", 0.7479, 0.8207, 0.6666], ["Si", 0.4967, 0.6275, 0.8509], ["N", 0.3071, 0.0852, 0.7402], ["Si", 0.3645, 0.3195, 0.9411], ["O", 0.5194, 0.0107, 0.9629], ["Si", 0.6699, 0.5085, 0.9446], ["O", 0.6259, 0.3423, 0.8276], ["N", 0.6161, 0.7102, 0.688], ["N", 0.8204, 0.1672, 0.6458], ["Si", 0.9879, 0.1649, 0.8419], ["O", 0.5287, 0.8199, 0.7351], ["O", 0.8673, 0.8843, 0.824], ["Si", 0.4574, 0.0922, 0.7574], ["Si", 0.33, 0.6337, 0.8022], ["Si", 0.6982, 0.6123, 0.7609], ["Si", 0.9066, 0.1604, 0.6754], ["Si", 0.7397, 0.2379, 0.7184], ["O", 0.5561, 0.9726, 0.6636], ["O", 0.6035, 0.1481, 0.7388], ["O", 0.6654, 0.0728, 0.8951], ["Zr", 0.1065, 0.5606, 0.6785], ["N", 0.0878, 0.8911, 0.8023], ["O", 0.7821, 0.6078, 0.733], ["O", 0.8052, 0.3993, 0.7274], ["O", 0.0375, 0.4896, 0.6417], ["N", 0.9418, 0.5943, 0.6877], ["O", 0.0499, 0.0491, 0.6402], ["Si", 0.6476, 0.4903, 0.8173], ["Si", 0.9538, 0.3882, 0.8701], ["Si", 0.358, 0.128, 0.9016], ["Si", 0.7665, 0.8741, 0.849], ["Si", 0.6084, 0.205, 0.8118], ["O", 0.5499, 0.5278, 0.8365], ["O", 0.1899, 0.0684, 0.9007], ["O", 0.7755, 0.6697, 0.9617], ["Zr", 0.3155, 0.4687, 0.7363], ["N", 0.5675, 0.0694, 0.8362], ["N", 0.8211, 0.0467, 0.8555], ["Si", 0.7914, 0.5146, 0.7076], ["Si", 0.6727, 0.6838, 0.8967], ["O", 0.2771, 0.3891, 0.9271], ["Si", 0.8428, 0.1652, 0.7853], ["N", 0.7256, 0.3959, 0.9545], ["N", 0.5076, 0.4647, 0.9574], ["O", 0.3083, 0.2099, 0.6406], ["O", 0.5616, 0.6133, 0.7438], ["Si", 0.3835, 0.9059, 0.9432], ["Si", 0.1747, 0.2228, 0.6483], ["Si", 0.8418, 0.9113, 0.7622], ["O", 0.1395, 0.0198, 0.693], ["N", 0.9642, 0.9468, 0.9591], ["O", 0.6888, 0.8697, 0.9657], ["O", 0.1062, 0.1181, 0.84], ["Zr", 0.1367, 0.9673, 0.9374], ["N", 0.8103, 0.7602, 0.7781], ["N", 0.5028, 0.625, 0.8879], ["O", 0.5044, 0.519, 0.6436], ["Si", 0.7056, 0.1101, 0.8611], ["O", 0.809, 0.5885, 0.6361], ["Si", 0.62, 0.754, 0.7227], ["N", 0.8813, 0.2109, 0.7084], ["O", 0.3156, 0.0666, 0.8296], ["O", 0.7807, 0.8628, 0.7296], ["Si", 0.3843, 0.8778, 0.6657], ["O", 0.1828, 0.6212, 0.9172], ["Si", 0.5341, 0.5337, 0.6775], ["O", 0.3512, 0.6411, 0.963], ["O", 0.2908, 0.5258, 0.7754], ["Si", 0.9101, 0.7731, 0.8104], ["Si", 0.568, 0.2904, 0.6738], ["Si", 0.9331, 0.6807, 0.658], ["O", 0.3522, 0.8855, 0.6316], ["O", 0.0068, 0.5187, 0.9605], ["O", 0.2253, 0.1652, 0.7889], ["O", 0.7484, 0.2297, 0.7956], ["O", 0.4355, 0.1055, 0.8759], ["O", 0.9592, 0.1903, 0.8089], ["Si", 0.3005, 0.065, 0.7031], ["Si", 0.6597, 0.1418, 0.6563], ["O", 0.2994, 0.8375, 0.8528], ["Zr", 0.6757, 0.0126, 0.9342], ["O", 0.8622, 0.99, 0.6799], ["O", 0.3941, 0.4695, 0.6973], ["O", 0.6972, 0.5644, 0.9116], ["N", 0.0274, 0.7219, 0.9195], ["Si", 0.0317, 0.6024, 0.8973], ["N", 0.584, 0.2302, 0.6393], ["N", 0.6394, 0.4598, 0.6862], ["O", 0.2032, 0.6645, 0.8089], ["O", 0.7826, 0.7679, 0.8715], ["O", 0.1288, 0.4517, 0.7178], ["O", 0.6008, 0.7927, 0.8425], ["O", 0.0081, 0.0129, 0.7572], ["O", 0.6153, 0.4816, 0.7824], ["O", 0.3305, 0.9469, 0.69], ["Si", 0.8576, 0.3692, 0.941], ["O", 0.4578, 0.8391, 0.9243], ["O", 0.9394, 0.2716, 0.7599], ["O", 0.3517, 0.0068, 0.9236], ["N", 0.1685, 0.26, 0.7382], ["O", 0.4961, 0.1813, 0.7865], ["O", 0.3067, 0.7137, 0.6747], ["O", 0.3526, 0.5824, 0.8337], ["Si", 0.1759, 0.0571, 0.8164], ["O", 0.4433, 0.9451, 0.7677], ["Si", 0.0071, 0.9715, 0.6727], ["Si", 0.3966, 0.0061, 0.8481], ["Si", 0.0278, 0.2875, 0.7312], ["Zr", 0.3561, 0.5928, 0.9237], ["O", 0.8072, 0.6084, 0.8206], ["N", 0.0504, 0.5736, 0.8621], ["Si", 0.1105, 0.6715, 0.9435], ["Si", 0.8006, 0.8271, 0.9517], ["O", 0.8008, 0.2805, 0.857], ["O", 0.6934, 0.8394, 0.6372], ["O", 0.4806, 0.7648, 0.7917], ["O", 0.1761, 0.3524, 0.6342], ["O", 0.7351, 0.818, 0.9199], ["N", 0.8212, 0.2045, 0.9531], ["O", 0.4395, 0.285, 0.9135], ["Si", 0.1769, 0.126, 0.7561], ["Si", 0.1502, 0.7147, 0.8371], ["N", 0.6683, 0.2255, 0.6867], ["Si", 0.5534, 0.8878, 0.7682], ["O", 0.0889, 0.7624, 0.644], ["N", 0.923, 0.4238, 0.9059], ["O", 0.0774, 0.2126, 0.677]]}, "definitions": "The barrier for holes is the channel's valence edge less the insulator's, and that for electrons is the insulator's conduction edge less the channel's. By our own rule, the glass's valence edge passes over one filled level for every 20 anions, which in oxides usually puts it 0.2 to 0.7 eV under the highest, and with nitrogen can put it further. Its conduction edge passes over up to as many empty levels that are spread over fewer than ten atoms.", "notes_on_the_results": {"why_null": "Most of this design's stacks have no gap, so charge can cross their interfaces and pin the line-up. The mean barriers are left null, as are those of each stack with no gap."}, "run_times": ["r²SCAN and HSE06 on the channel's crystal (4 atoms): 11 s on 16 vCPUs (Intel Xeon).", "melt, quench and vibrations of the glass with PET-MAD, 6 runs (115 atoms): 2,120 to 2,953 s each on 4 vCPUs (AMD EPYC).", "r²SCAN relaxation of the glass in the DFT code, 5 runs (115 atoms): 186 to 619 s each on 16 vCPUs (Intel Xeon).", "levels of the glass in the DFT code, once with HSE06 and twice with dielectric-dependent PBE0, 5 runs (115 atoms): 243 to 343 s each on 16 vCPUs (Intel Xeon).", "r²SCAN relaxation of the glass in the DFT code, with no result: 742 s on 16 vCPUs (Intel Xeon).", "melt and quench of the insulator on the channel with PET-MAD, 10 runs (302 atoms): 1,487 to 3,063 s each on 16 vCPUs (AMD EPYC).", "r²SCAN relaxation of the stack in the DFT code, 10 runs (392 atoms): 412 to 1,457 s each on 16 vCPUs (Intel Xeon)."]}